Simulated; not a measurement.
{"property": "adsorption energy", "adsorbate": "MgCp2", "adsorbate_name": "bis(cyclopentadienyl)magnesium", "adsorbate_formula": "C10H10Mg", "surface": "bare Cu(100)", "series": ["Adsorption of the compounds MCp2 on bare Cu(100), changing the central atom M"], "definition": "The energy of the slab with one adsorbate, less those of the relaxed clean slab and the free adsorbate, so that a negative one means binding. It has no zero-point, thermal or spin–orbit term.", "method": "Plane-wave PAW DFT, with a dipole correction and Gaussian smearing of 0.2 eV, extrapolated to none. r²SCAN+rVV10 relaxed the slabs at a cutoff of 570 eV with a shifted 2×2 mesh, and their energies are single points with a shifted 4×4 mesh. rev-vdW-DF2 and vdW-DF2 each relaxed the lowest structure and its references again, with no search of its own (so a looser form may be lower in it) and with the slab scaled to its own lattice, at 510 eV (570 for vdW-DF2). The free adsorbate is in a box, at Γ with 0.01 eV of smearing, relaxed from a conformer that the learned potential OrbMol chose. The DFT code's cutoffs are the middle of a smooth edge, and its single points have its search for lower electronic states. The slab's runs have no spin.", "slab": "The slab was cut from the bulk crystal, with 4 atomic layers. The lowest 2 are held at the bulk's places. Its cell has 64 Cu, and one adsorbate on one side, which is 0.99 per nm².", "search": "The learned potential PET-MAD with D3 and another learned potential proposed poses from 240 starts and 48 further moves. DFT took a few steps in 15 trials, and went on to relax 5. The search was for the whole molecule, and didn't look for its reactions, whose products may lie much lower. A further search with PET-MAD, from 80 more starts, let the molecule's ligands slip on its metal, and DFT's trials include its best whole poses. Starts were put in contact, so a barrier may lie between the gas and a structure here.", "known_errors": "Against 16 measured energies of NH₃ and small organic molecules on Cu, Ag, Au and Pt, r²SCAN+rVV10 failed our check. It missed them by 0.22 eV on average (31% of their mean), always binding too strongly, and changes between like cases by 0.22 eV (42%). The other methods' errors in the energies were 11% in rev-vdW-DF2, 34% in vdW-DF2 and 55% in RPBE (4 cases). None of those adsorbates had Mg. Against the RPA on its own structures, on Cu, Ru, Mo and TiN, r²SCAN+rVV10 bound molecules more strongly by 0.42 eV on average (44%, in 38 cases), and atoms and radicals by 0.45 eV (12%, in 17). rev-vdW-DF2 did so by 21% and 13%. In 70 random cases, two searches that were at least as thorough as this one differed by over 0.05 eV in five (by up to 1.2 eV, or about 50%), and in a sixth only one of them found a minimum with the molecule whole. So a lower structure is missed in a few per cent or more. In 25 cases, 1.3 to 2 times the area moved the energy by 0.02 eV on average (1%), and 0.19 at most. On ten metallic faces two more held layers moved CO's and O's energies by 0.06 eV on average (2%), and by 0.13 at most.", "adsorption_energy_eV": {"r²SCAN+rVV10": -1.07, "rev-vdW-DF2": -0.79, "vdW-DF2": -0.54}, "agreement": "The 3 functionals agree on the sign. They span 0.53 eV, or 50% of r²SCAN+rVV10's value.", "lower_product_from_another_start": {"about": "So in r²SCAN+rVV10 the whole adsorbate is at best metastable. The barrier to this wasn't calculated and may be high, and other products may lie lower.", "binding": "It is split into C5H5Mg (bonded to the surface's Cu) and C5H5 (bonded to the surface's Cu). Within the adsorbate 5 Mg–C bonds opened.", "energy_from_the_same_zero_eV": {"r²SCAN+rVV10": -2.19, "rev-vdW-DF2": -1.79, "vdW-DF2": -0.91}}, "log10_of_the_desorption_rate_per_s": {"about": "Only an estimate, which takes the binding energy for the barrier. Its prefactor of 1e16 per second is assumed, and could be off by two or three powers of ten. Each 0.1 eV of error in the energy is about another, and r²SCAN+rVV10 mostly binds too strongly, so the true rate is probably higher, and may lie outside the range. A reaction may come first.", "150 °C": {"r²SCAN+rVV10": 3, "range_over_the_functionals": [3, 10]}, "300 °C": {"r²SCAN+rVV10": 7, "range_over_the_functionals": [7, 11]}}, "in_r²SCAN+rVV10": {"geometry": {"about": "A bond here is a distance within 0.4 Å of the sum of two covalent radii, or 0.3 Å with H, and a partial one within about 0.7 Å.", "binding": "Its C is near enough to the surface's Cu for a long or partial bond.", "bonds_to_the_surface": {"adsorbate C (which had bonds to 2 C, 1 H and 1 Mg) to surface Cu": {"ang": [2.48], "bond_index_ICOBI": [0.06]}}, "height_of_its_lowest_C_over_the_outermost_Cu_ang": 2.45, "its_most_changed_bonds_free_and_adsorbed_ang": {"Mg–C": [[2.322, 2.356], [2.322, 2.355], [2.322, 2.354], [2.322, 2.353]], "C–C": [[1.418, 1.428], [1.418, 1.427], [1.418, 1.426], [1.418, 1.426]]}, "largest_move_in_the_slab_but_for_H_ang": {"Cu": 0.05}, "shortest_distance_to_its_periodic_images_ang": 5.74}, "parts_of_the_energy_eV": {"straining_the_slab": 0.03, "straining_the_adsorbate": 0.04, "between_its_periodic_images_without_the_slab": 0.0, "joining_the_two_in_those_shapes": -1.14}, "rVV10's_term_within_the_whole_eV": -0.54, "bader_charges_e": {"net_on_the_adsorbate's_atoms": 0.04, "at_its_closest_bonds_before_and_after": {"adsorbate C (which had bonds to 2 C, 1 H and 1 Mg)": [-0.2, -0.24], "surface Cu": [-0.02, 0.06]}}, "dipole_of_the_free_adsorbate_debye": 0.0, "work_function_clean_and_covered_eV": [4.66, 3.52], "d_band_centre_of_the_clean_site_from_the_fermi_level_eV": {"Cu": -2.5}, "structure": {"about": "In Å, from the slab's nearest atom, with z along the outward normal.", "cell_ang": [[10.07, 0.0, 0.0], [0.0, 10.07, 0.0], [0.0, 0.0, 26.0]], "adsorbate": ["Mg 1.27 -1.24 4.46", "C 0.32 -1.95 6.43", "C 0.22 -0.53 6.38", "C 1.54 0.00 6.39", "C 2.45 -1.09 6.44", "C 1.69 -2.29 6.46", "H -0.51 -2.64 6.46", "H -0.69 0.04 6.37", "H 1.80 1.04 6.37", "H 3.52 -1.02 6.46", "H 2.09 -3.30 6.52", "C 0.44 -0.44 2.41", "C 1.85 -0.19 2.43", "C 2.51 -1.46 2.47", "C 1.51 -2.48 2.47", "C 0.23 -1.85 2.44", "H -0.34 0.32 2.45", "H 2.32 0.78 2.47", "H 3.58 -1.61 2.51", "H 1.69 -3.54 2.52", "H -0.72 -2.35 2.48"], "nearest_atoms_of_the_slab": ["Cu 0.00 0.00 0.00", "Cu 2.56 0.00 0.00", "Cu 0.00 -2.55 -0.01", "Cu 2.56 -2.56 -0.01", "Cu 2.54 2.52 -0.06", "Cu -2.52 -2.54 -0.06", "Cu 2.54 -5.07 -0.06", "Cu 5.07 -2.54 -0.06", "Cu -2.52 -0.02 -0.05", "Cu 0.02 2.52 -0.05", "Cu 5.07 -0.01 -0.05", "Cu 0.02 -5.07 -0.05"]}}, "as_the_other_functionals_relaxed_it": {"rev-vdW-DF2": {"lattice_longer_by_percent": 1.3, "distance_from_its_C_to_Cu_ang": 2.58}, "vdW-DF2": {"lattice_longer_by_percent": 5.4, "binding": "No atom of it is within bonding distance of the surface, and it has no ordinary hydrogen bond.", "distance_from_its_C_to_Cu_ang": 3.21}}, "orbital_levels_from_the_vacuum_eV": {"about": "An empty level within 1.2 eV of the vacuum is left out.", "r²SCAN+rVV10": {"free_adsorbate": {"highest_filled": -5.53}}}, "runs_below": "They are those on the slab with its adsorbate, and any that ran out of memory. The references' had like inputs, and are left out with their warnings. The first steps were stopped after six on purpose, which the DFT code can call a failure.", "run_times": ["relaxations with a learned potential, and not DFT (85 atoms): 58 s on one shared H100.", "search for poses with the learned potential PET-MAD-S 1.6.0 and D3, 2 runs (85 atoms): 1,511 to 1,597 s each on 16 vCPUs (AMD EPYC).", "r²SCAN+rVV10 first steps from several poses in the DFT code, 5 runs (85 atoms): 712 to 1,755 s each on 8 vCPUs (AMD EPYC, Intel Xeon).", "r²SCAN+rVV10 relaxation, 5 runs (85 atoms): 145 to 2,050 s each on 8 vCPUs (AMD EPYC, Intel Xeon).", "r²SCAN+rVV10 single point, 2 runs (85 atoms): 229 to 1,563 s each on 16 vCPUs (AMD EPYC, Intel Xeon).", "rev-vdW-DF2 relaxation, 2 runs (85 atoms): 506 to 532 s each on 8 vCPUs (Intel Xeon).", "rev-vdW-DF2 single point, 2 runs (85 atoms): 66 to 83 s each on 16 vCPUs (AMD EPYC).", "vdW-DF2 relaxation, 2 runs (85 atoms): 695 to 972 s each on 8 vCPUs (Intel Xeon).", "vdW-DF2 single point, 2 runs (85 atoms): 204 to 269 s each on 16 vCPUs (Intel Xeon)."]}